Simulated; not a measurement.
{"material": "amorphous Ge₄₃Si₁₇Se₄₀", "family": "infrared chalcogenide glasses", "design": {"base": "Ge", "second": "Si", "second_percent": 17, "third": "Se", "third_percent": 40, "fourth": null, "fourth_percent": 0}, "nominal_atomic_percent": {"Ge": 43.0, "Se": 40.0, "Si": 17.0}, "method": "One cell of this glass, which learned potentials quenched from the melt and DFT then relaxed. One cell's values scatter about the glass's. The melts were cooled under a load, which was chosen to bring six trial glasses near their measured densities. So fast a quench leaves more disorder than a real glass has, and the composition may really crystallise or unmix. VASP then calculated the cells in r²SCAN+rVV10 at one k-point, without spin. A cell counts as relaxed if no force is over 0.15 eV/Å. A learned potential proposes how the ions follow a strain or a field, and directions in which it slides are pinned. That can leave one cell's modulus a fifth too high. The moduli are Voigt's averages, an upper bound. Neighbours are counted within 0.4 Å of the sum of their covalent radii but not across four-membered rings, and their means are over the atoms. The mean bond length averages each kind of bond's median. The formation energy is from the elements' crystals and molecules, whose runs had their own cutoff and k-meshes, with no correction. The electrons' responses are plain r²SCAN's. The spectrum is of independent electrons on a finer mesh, with the empty bands raised by HSE06's shift. Tauc's line is fitted where α is 100,000 to 400,000 per cm. The index is at 1550 nm, from that spectrum alone. The index leaves out the defects' absorption, below the Tauc gap or under 0.25 eV in r²SCAN. A nearly gapless cell's index can be a fifth from the others'.", "check_against_measurements": {"summary": "Against measurements on chalcogenide films and glasses, this method's mean error, and its root-mean-square error in a change, were: density 3% low and 4% (32 cases, and 1 with no value); Young's modulus 14% low and 20% (32 cases); index 7% high and 11% (18 cases); dielectric constant κ 4% high and 24% (8 cases, and 2 with no value); Tauc gap 22% low and 29% (27 cases). Over amorphous materials of all sorts, they were 1% high and 2% for 50 bond lengths, and 1% high and 13% for 53 coordination numbers. Between like materials the Tauc gap did no better than predicting no change. There were too few cases to judge dielectric constant κ. No formation energy or thermal conductivity was compared.", "properties": {"density": {"bar": "met", "least_change_taken_as_resolved": "10%"}, "Young's modulus": {"bar": "missed, with an error in a change of 20%, against a bar of 13% and 44% for predicting no change", "least_change_taken_as_resolved": "22%"}, "refractive index": {"bar": "missed, with an error in a change of 11%, against a bar of 3.5% and 22% for predicting no change", "least_change_taken_as_resolved": "13%"}, "mean bond length": {"bar": "missed, with an error in a change of 2.7% among films, against a bar of 2% and 22% for predicting no change", "least_change_taken_as_resolved": "4%"}, "mean coordination number": {"bar": "missed, with an error in a change of 13% (15% among films), against a bar of 10% and 69% for predicting no change", "least_change_taken_as_resolved": "17%"}}, "failed": {"Tauc gap, between like materials": "an error in a change of 29%, against a bar of 9% and 24% for predicting no change"}}, "atoms_in_the_cell": {"Ge": 43, "Se": 40, "Si": 17}, "density_g_per_cm3": 4.318, "youngs_modulus_gpa": 40.992, "mean_coordination": 3.2, "mean_bond_length_angstrom": 2.418, "formation_energy_ev_per_atom": -0.088, "static_dielectric_constant": 15.12, "refractive_index": 3.588, "tauc_gap_ev": 0.721, "bulk_modulus_gpa": 27.882, "shear_modulus_gpa": 16.332, "electronic_dielectric_constant": 10.912, "hse06_gap_between_levels_at_gamma_ev": 0.896, "failures": [], "structure_from_the_learned_potential": {"cubic_cell_side_angstrom": 13.749, "positions_angstrom": {"Ge": [[5.78, 5.344, 1.866], [10.655, 0.577, 7.106], [3.401, 0.1, 6.753], [0.13, 1.778, 8.927], [2.098, 0.246, 8.959], [1.73, 6.551, 3.872], [13.675, 4.227, 1.002], [7.832, 9.105, 8.175], [6.67, 9.862, 2.862], [0.803, 7.159, 6.187], [0.66, 5.529, 8.029], [2.63, 3.749, 10.858], [12.249, 8.083, 6.718], [8.748, 8.854, 1.772], [10.36, 10.45, 7.907], [0.494, 7.586, 1.834], [7.246, 5.124, 4.008], [2.163, 12.426, 10.932], [1.245, 11.837, 7.667], [2.683, 8.54, 1.011], [11.706, 4.131, 2.526], [10.28, 10.907, 10.407], [9.246, 4.38, 2.009], [7.073, 0.07, 2.261], [12.576, 11.618, 7.026], [1.909, 8.837, 12.384], [11.593, 11.365, 1.994], [2.851, 10.105, 10.466], [13.713, 12.427, 11.991], [3.911, 6.938, 2.452], [7.372, 2.496, 2.202], [9.098, 6.608, 0.615], [11.144, 9.445, 12.304], [2.952, 5.093, 8.823], [13.522, 10.124, 12.831], [6.784, 3.983, 12.393], [13.462, 5.587, 10.312], [13.04, 2.525, 13.048], [0.267, 3.232, 10.913], [11.676, 0.807, 9.316], [3.902, 1.849, 9.993], [13.094, 6.384, 0.007], [0.09, 3.374, 7.037]], "Se": [[8.089, 6.902, 7.155], [13.154, 8.913, 8.961], [12.92, 10.052, 5.147], [5.053, 13.233, 3.368], [5.026, 10.453, 9.416], [7.232, 12.926, 0.074], [11.119, 6.182, 10.646], [12.169, 2.12, 3.719], [9.168, 13.4, 3.41], [1.773, 4.162, 3.553], [9.884, 10.621, 0.382], [5.746, 0.517, 7.012], [12.711, 13.478, 1.842], [10.402, 2.668, 10.073], [6.798, 6.353, 13.512], [7.858, 8.169, 10.495], [5.016, 5.598, 5.898], [9.892, 2.745, 6.498], [5.512, 3.142, 0.705], [10.255, 0.036, 12.692], [5.615, 7.976, 3.817], [9.248, 3.692, 13.249], [13.517, 10.018, 1.544], [7.081, 3.746, 8.489], [5.283, 0.739, 11.541], [12.151, 13.451, 5.526], [2.406, 0.692, 0.466], [6.442, 2.845, 4.317], [10.183, 8.374, 3.632], [7.19, 10.531, 5.129], [8.924, 12.565, 7.192], [2.296, 1.071, 4.874], [3.018, 11.647, 6.044], [2.786, 10.48, 2.511], [2.852, 5.284, 12.72], [5.714, 9.691, 13.001], [4.769, 6.604, 9.42], [8.053, 11.829, 10.765], [11.672, 5.462, 4.597], [2.651, 8.461, 6.939]], "Si": [[1.056, 6.611, 12.069], [1.529, 9.633, 8.527], [11.554, 12.872, 11.021], [6.231, 5.803, 7.85], [0.166, 0.339, 13.671], [1.995, 3.186, 5.617], [9.054, 11.778, 4.975], [3.645, 13.282, 12.619], [4.843, 11.327, 2.159], [10.994, 7.079, 12.757], [10.782, 2.211, 12.279], [3.801, 3.909, 6.914], [11.911, 3.4, 5.572], [5.228, 2.469, 8.07], [5.226, 11.841, 13.703], [10.861, 10.473, 4.155], [6.672, 10.024, 10.952]]}}, "structure_relaxed_by_dft": {"cubic_cell_side_angstrom": 13.75, "positions_angstrom": {"Ge": [[5.941, 5.396, 1.763], [10.741, 0.514, 7.021], [3.434, 0.07, 6.939], [0.221, 1.812, 8.974], [2.299, 0.483, 9.125], [1.714, 6.489, 3.873], [0.01, 4.262, 1.032], [7.818, 9.127, 8.082], [6.604, 9.754, 2.889], [0.744, 7.113, 6.175], [0.673, 5.579, 8.089], [2.661, 3.797, 10.982], [12.172, 7.979, 6.657], [8.658, 8.825, 1.649], [10.37, 10.414, 7.874], [0.472, 7.621, 1.788], [7.676, 5.34, 3.662], [2.149, 12.488, 10.894], [1.127, 11.931, 7.777], [2.698, 8.516, 1.014], [11.758, 4.152, 2.485], [10.277, 10.922, 10.358], [9.322, 4.395, 1.851], [6.874, 0.059, 2.385], [12.572, 11.484, 6.931], [1.928, 8.894, 12.377], [11.505, 11.357, 1.933], [2.781, 10.15, 10.389], [13.668, 12.457, 11.924], [3.944, 6.895, 2.477], [7.596, 2.418, 2.221], [9.122, 6.636, 0.497], [11.138, 9.475, 12.244], [2.953, 5.114, 8.926], [13.513, 10.148, 12.765], [6.704, 3.912, 12.362], [13.462, 5.615, 10.357], [13.015, 2.546, 13.086], [0.283, 3.266, 10.965], [11.768, 0.79, 9.24], [4.046, 1.952, 10.197], [13.034, 6.389, 13.743], [0.094, 3.405, 7.094]], "Se": [[8.074, 6.917, 7.074], [13.074, 8.819, 8.93], [12.885, 9.898, 5.048], [4.923, 13.06, 3.523], [4.974, 10.588, 9.461], [7.145, 12.774, 0.253], [11.105, 6.183, 10.586], [12.361, 2.166, 3.711], [9.106, 13.374, 3.391], [1.956, 4.099, 3.662], [9.815, 10.634, 0.273], [5.784, 0.568, 7.109], [12.41, 13.562, 1.691], [10.529, 2.713, 9.954], [6.81, 6.332, 13.316], [7.838, 8.179, 10.414], [4.94, 5.515, 5.977], [9.937, 2.674, 6.421], [5.59, 3.15, 0.804], [10.075, 0.12, 12.528], [5.445, 7.994, 4.001], [9.249, 3.778, 13.055], [13.518, 10.11, 1.467], [7.186, 3.81, 8.5], [5.306, 0.695, 11.751], [12.177, 13.338, 5.413], [2.33, 0.565, 0.576], [6.768, 3.184, 4.302], [10.181, 8.331, 3.454], [7.205, 10.463, 5.133], [8.958, 12.551, 7.148], [2.249, 1.004, 5.08], [3.05, 11.597, 6.287], [2.718, 10.344, 2.636], [2.844, 5.38, 12.814], [5.671, 9.625, 12.985], [4.797, 6.607, 9.494], [8.037, 11.824, 10.742], [11.62, 5.451, 4.598], [2.57, 8.49, 6.878]], "Si": [[1.039, 6.673, 12.101], [1.406, 9.665, 8.455], [11.49, 12.918, 10.978], [6.225, 5.821, 7.849], [0.108, 0.314, 13.67], [2.035, 3.151, 5.744], [9.047, 11.751, 4.934], [3.592, 13.212, 12.696], [4.757, 11.212, 2.235], [10.969, 7.127, 12.672], [10.784, 2.254, 12.189], [3.815, 3.878, 7.084], [11.961, 3.399, 5.573], [5.322, 2.516, 8.224], [5.133, 11.737, 0.02], [10.831, 10.414, 4.088], [6.646, 10.024, 10.936]]}}, "run_times": ["melt and quench on a learned NEP in LAMMPS, and an anneal on PET-MAD-S 1.6, 6 runs (100 atoms): 981 to 1,047 s each on 4 vCPUs (AMD EPYC).", "r²SCAN+rVV10 relaxation in VASP, 6 runs (100 atoms): 324 to 1,221 s each on 16 vCPUs (AMD EPYC, Intel Xeon).", "r²SCAN response to a field in VASP, 4 runs (100 atoms): 2,103 to 3,889 s each on 16 vCPUs (AMD EPYC).", "r²SCAN+rVV10 force constants in VASP, 4 runs (100 atoms): 490 to 509 s each on 16 vCPUs (AMD EPYC).", "r²SCAN+rVV10 elastic constants in VASP, 6 runs (100 atoms): 585 to 813 s each on 16 vCPUs (AMD EPYC, Intel Xeon).", "HSE06 levels in VASP, 4 runs (100 atoms): 112 to 203 s each on 16 vCPUs (AMD EPYC).", "r²SCAN optical spectrum in VASP, 4 runs (100 atoms): 280 to 716 s each on 16 vCPUs (AMD EPYC, Intel Xeon)."]}